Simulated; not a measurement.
{"formula": "K4Sc3UTe8", "space_group": "R-3m", "property": "electric field gradients and quadrupole couplings", "method": {"name": "r²SCAN+rVV10", "program": "dft", "known_error": "In our tests on 74 crystals, none a known magnet or with a U, 83 quadrupole couplings lay typically 10% from the measured ones, but small ones can be far off, and in four salts with nearly degenerate d orbitals Fe's Mössbauer splittings were mostly 1.6 to 3 times too large."}, "notes": ["The gradients are for atoms at rest. Vzz is the tensor's principal value of largest size. A coupling is the size of eQVzz/h, for the isotope's tabulated quadrupole moment Q (Stone, IAEA, INDC(NDS)-0833, 2021). A site's number counts its element's sites in the structure's order.", "Spin–orbit coupling is left out, which can move the gradients at and beside U and Te. In our tests it moved some heavy elements' by next to nothing, and Bi's in Bi₂Se₃ by over half.", "The gradients are those of the magnetic state, whose order, uneven filling of the orbitals or slight distortion can give a site a gradient or an asymmetry that the structure's symmetry forbids. Where it makes a site's atoms differ, the largest is given. An NQR line leaves out the hyperfine field of that order, which would split it.", "The remaining notes are on the crystal's structure and ground state.", "A partly filled 5f shell has several states in r²SCAN, and a calculation can end in one that is up to 0.1 eV per atom above the lowest, with another gap and another ranking of the magnetic orders.", "The ground state's moments on uranium are the spins alone, without the orbital moments that spin–orbit coupling brings. The real moments on uranium, and their order, may be quite different, or they may vanish.", "With spin–orbit coupling a gap in r²SCAN+rVV10 is usually too narrow, so it needn't be nearer the real one than the gap without.", "r²SCAN+rVV10 can choose the wrong magnetic order, or give one to a crystal that really has none."], "caution": "The crystal's structure or ground state is in some doubt; see the notes after the results.", "structure": {"cell": {"a": 8.719, "c": 24.257}, "sites": [["K", "3a", 0, 0, 0], ["K", "9e", 0.5, 0, 0], ["Sc", "9d", 0.5, 0, 0.5], ["U", "3b", 0, 0, 0.5], ["Te", "6c", 0, 0, 0.2329], ["Te", "18h", 0.1588, 0.8412, 0.0978]], "relaxed_in": "r²SCAN+rVV10", "starting_structure": "a calculated one from the Alexandria database"}, "values": {"sites": {"K1": {"Vzz_1e21_V_per_m2": -1.26, "asymmetry": 0.0, "isotope": "39K", "quadrupole_coupling_size_MHz": 1.84, "highest_NQR_line_MHz": 0.919}, "K2": {"Vzz_1e21_V_per_m2": -1.03, "asymmetry": 0.14, "isotope": "39K", "quadrupole_coupling_size_MHz": 1.5, "highest_NQR_line_MHz": 0.751}, "Sc": {"Vzz_1e21_V_per_m2": -0.46, "asymmetry": 0.04, "Vzz_axis": "at 44° to its shortest bond (to Te)", "isotope": "45Sc", "quadrupole_coupling_size_MHz": 2.46, "highest_NQR_line_MHz": 0.527}, "U": {"Vzz_1e21_V_per_m2": null}, "Te1": {"Vzz_1e21_V_per_m2": -2.79, "asymmetry": 0.0}, "Te2": {"Vzz_1e21_V_per_m2": -9.66, "asymmetry": 0.25}}}, "ground_state": {"method": "r²SCAN+rVV10", "program": "dft", "energy_above_hull_meV_per_atom": 13, "magnetic_order": "ferromagnetic", "kind_of_order_is_decided_in_this_method": false}, "notes_on_the_results": {"notes": ["In 10²¹ V/m², Vzz comes out as +0.25 (asymmetry 0.00) at U. That isn't given as a value, since the f shell may be partly filled, and this calculation can't be relied on for which of its orbitals are filled.", "Among the atoms of Sc, Vzz lies along 3 different directions.", "The remaining notes are on the crystal's structure and ground state.", "The magnetic order is undecided, since the lowest states are too close to rank with confidence.", "In r²SCAN+rVV10, a gap as narrow as this crystal's is often half the real one, or less."]}, "run_times": {"this_property": ["r²SCAN+rVV10 single point with electric field gradients (16 atoms, 98 k-points, spin-polarised): 4.3 min on 16 vCPUs (Intel Xeon)."]}}